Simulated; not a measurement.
{"step": "HfCp2(NH)Cl2* → HfCp2(NH)Cl* + Cl*", "abbreviations": {"Cp": "cyclopentadienyl, C5H5"}, "face": "HfN(100)", "about": "Part of a network of reactions for the thermal atomic layer deposition of HfN on itself. The slab was cut from the crystal at rev-vdW-DF2's lattice (a = 4.529 Å), and is 6.9 Å thick, with its lowest 50% of atoms held and Hf and N outermost. In rev-vdW-DF2 it had the lowest surface energy of 6 endings with the film's own formula, of 6 low-index faces that aren't polar, each in its smallest cell. In rev-vdW-DF2's tests of this slab with Cl, CO and an adatom, a finer k-mesh than the energies' moved an energy of adsorption by up to 0.02 eV (1.1%), a wider cell (where the site was the same) by 0.01 eV (0.6%), and more held layers by 0.07 eV (3.0%), where the percentages are of those energies' mean size. Its low work function can bring the program's warning of density in the vacuum, but 7.5 Å more vacuum moved the energies of NH₃, NH₂ and Br by at most 0.001 eV (0.1% of their binding). Vibrations are taken on a rigid slab, so by the reduced mass the stretch of a bond to one of its N, other than H's, can be a quarter or more too low.", "method": "Plane-wave PAW DFT in our DFT code. rev-vdW-DF2 made the structures and vibrations, from starts that learned potentials proposed, and r²SCAN+rVV10, optB88-vdW and RPBE are single points on those structures. optB88-vdW is close kin to rev-vdW-DF2, so their agreement shows little, and RPBE has no dispersion, so it binds large fragments too weakly. A star marks what is adsorbed. Each fragment is alone in its cell on a clean face, where a film that grows is crowded and rough. Energies are electronic, with no zero-point energy unless they say so. The slab is Hf60N60, with its lowest 60 atoms held, in a cell of 1.54 nm² by 27.5 Å, with a dipole correction. Its k-mesh is 2×2 shifted for structures and 3×3 shifted for energies, which are extrapolated from a Gaussian smearing of 0.2 eV. Each energy had a search for lower electronic states. rev-vdW-DF2's also tested for a magnet, and the other methods have spin only where it found one. Wavenumbers are with the slab held still, so by the reduced mass the stretch of a bond to one of its atoms is too low, by up to about half where that atom is much the lighter. Reactants and products are each at their lowest found, and apart, from runs that aren't among those timed here. Atoms count as bonded within 1.22 times the sum of their covalent radii plus 0.1 Å, and hollows of different stacking aren't told apart.", "search": "The learned potential PET-MAD began 18 scans and 40 guesses with the bonds half made, and refined the lowest, which it also tried at 24 other places. Another learned potential climbed from 32 copies of the lowest tops. DFT tried 3 of the lowest paths, and a lower one may exist. Moves between sites and conformers are taken to be faster than the step. One calculator jumped between all these structures, which is the likely cause of any warning on its trajectory's energy.", "known_errors": ["Against 15 barriers of small molecules on Ru, Rh, Ir and NiAl, derived from measurements (three are those of functionals that match molecular beams, one of them RPBE), the mean absolute error was 0.41 eV (46% of the mean size) in rev-vdW-DF2, 0.50 (55%) in r²SCAN+rVV10, 0.35 (39%) in optB88-vdW and 0.16 (18%) in RPBE. On average rev-vdW-DF2 put the 7 from the gas 0.56 eV (77%) too low, the 5 splittings on the surface 0.29 eV (31%) too low and the 3 recombinations 0.28 eV (22%) too high. In rev-vdW-DF2, 29 differences between them of over 0.2 eV (0.87 on average) were 58% off, and 86% had the right sign. So rev-vdW-DF2 missed our pass mark (0.2 eV and 25%, with differences under 50% off and 85% right in sign). RPBE met it. Trends between faces are barely tested. No measured case had a halogen, a precursor or a large ligand, or was on Mo or a silicide.", "In all 26 whole reactions that were checked against tabulated enthalpies (of metal halides, carbonyls and RuO₄), all four methods put the way from the gaseous precursor to the film too far uphill, by a mean 1.6 to 1.9 eV a molecule (47% to 57% of the mean size). Their spread doesn't show this error, and how it's shared among the steps is unknown.", "A random 162 steps were searched again on PET-MAD alone, about three times as hard and from another seed. In rev-vdW-DF2 its top was over 0.1 eV lower (about 14% of a typical barrier) in 24, and that much higher in 11. Only 10 of the lower ones were converged saddles that lead to the products, and those were at most 0.5 eV lower.", "As a test of the program alone, VASP made r²SCAN+rVV10 single points on the same structures for 1099 steps of smaller fragments without spin. Its barriers differed from our DFT code's by a mean 0.004 eV (0.6% of their mean size), and by at most 0.03."], "outcome": "The top is a saddle that was converged on DFT's forces, with a negative curvature along its mode. DFT relaxations from its two sides gave the structures before and after it. Those could stop at 0.05 eV/Å, so either may be a shelf and no true minimum.", "top_above_the_reactants_eV": {"r²SCAN+rVV10": 0.07, "optB88-vdW": 0.26, "RPBE": 0.34}, "reaction_energy_eV": {"r²SCAN+rVV10": -0.85, "optB88-vdW": -0.72, "RPBE": -0.46, "signs": "agree"}, "rates": {"about": "By transition-state theory, at kT/h over the highest in free energy of the top and the two sides, with no tunnelling, diffusion or count of equivalent paths. Where two fragments meet, a constant is per site, and is to be multiplied by both coverages. The adsorbate's atoms vibrate harmonically on a rigid slab, with imaginary modes and those under 50 cm⁻¹ raised to that, which understates the entropy of what is loosely bound.", "°C": [200, 300, 400], "forward": {"rev-vdW-DF2_zero_point_change_to_the_top_eV": -0.07, "rev-vdW-DF2_prefactor_over_the_top_at_300_°C_per_s": "6.3e+11", "log10_rate_constant_per_s": {"rev-vdW-DF2": [9.0, 9.5, 9.8], "r²SCAN+rVV10": [11.8, 11.8, 11.8], "optB88-vdW": [9.7, 10.1, 10.4], "RPBE": [8.9, 9.4, 9.7], "range": [2.9, 2.4, 2.1], "range_without_RPBE": [2.8, 2.3, 2.0]}}, "backward": {"rev-vdW-DF2_zero_point_change_to_the_top_eV": -0.03, "rev-vdW-DF2_prefactor_over_the_top_at_300_°C_per_s": "4.9e+11", "log10_rate_constant_per_s": {"rev-vdW-DF2": [0.7, 2.6, 3.9], "r²SCAN+rVV10": [2.3, 3.9, 5.0], "optB88-vdW": [1.6, 3.4, 4.6], "RPBE": [3.5, 4.9, 5.9], "range": [2.8, 2.3, 2.0], "range_without_RPBE": [1.6, 1.3, 1.1]}}}, "in_rev-vdW-DF2": {"apart": {"HfCp2(NH)Cl2*": "Hf to 1 Hf; C to 1 Hf (×2); Cl to 1 Hf (×2); N to 1 Hf", "HfCp2(NH)Cl*": "Hf to 4 Hf and 1 N; C to 1 Hf (×2); Cl to 1 Hf; N to 1 Hf", "Cl*": "Cl to 1 Hf"}, "along_the_path": {"before": {"eV_against_the_top_on_the_structures_mesh": -0.31, "parting_Hf1–Cl22_Å": 2.58, "bonded": "Hf to 1 Hf; C to 1 Hf; Cl to 1 Hf (×2); N to 1 Hf"}, "top": {"eV_against_the_top_on_the_structures_mesh": 0.0, "parting_Hf1–Cl22_Å": 3.61, "bonded": "Hf to 2 Hf; C to 1 Hf; C to 2 Hf; Cl to 1 Hf (×2); N to 1 Hf"}, "after": {"eV_against_the_top_on_the_structures_mesh": -1.01, "parting_Hf1–Cl22_Å": 5.53, "bonded": "Hf to 4 Hf and 1 N; C to 1 Hf (×2); C to 2 Hf; Cl to 1 Hf (×2); N to 1 Hf"}}, "at_the_top": {"bonds_to_the_slab_Å": {"Hf1–Hf(s)": [3.66, 3.78], "C2–Hf(s)": [2.38], "C10–Hf(s)": [2.33, 2.65], "Cl22–Hf(s)": [2.51], "Cl23–Hf(s)": [2.65], "N24–Hf(s)": [2.09]}, "own_bonds_Å": {"Hf1–C2": 2.7, "Hf1–C4": 2.21, "C2–C4": 1.51, "C4–C6": 1.47, "C6–C8": 1.36, "C2–C10": 1.54, "C8–C10": 1.48, "Hf1–C12": 2.52, "Hf1–C14": 2.52, "C12–C14": 1.42, "Hf1–C16": 2.53, "C14–C16": 1.42, "Hf1–C18": 2.52, "C16–C18": 1.42, "Hf1–C20": 2.52, "C12–C20": 1.42, "C18–C20": 1.42, "Hf1–Cl23": 2.59, "Hf1–N24": 2.02}, "bader_charge_e": -2.3, "bader_charges_e": {"Hf1": 2.12, "C2": -0.48, "C4": -0.31, "C6": -0.04, "C8": -0.09, "C10": -0.38, "C12": -0.14, "C14": -0.15, "C16": -0.12, "C18": -0.16, "C20": -0.14, "N24": -1.44}, "work_function_eV": {"clean": 2.87, "with_it": 3.36}, "d_band_centre_of_the_bonded_atoms_when_clean_eV": 1.44, "largest_move_of_a_slab_atom_Å": 0.37, "wavenumbers_cm-1": "24 41 47 75 84 88 98 103 118 136 154 164 180 192 216 245 250 261 264 275 287 318 411 446 502 558 602 603 630 684 720 738 770 790 794 799 810 836 837 849 872 885 892 901 925 947 1012 1013 1014 1028 1059 1060 1095 1132 1141 1187 1230 1250 1333 1367 1371 1431 1434 1518 2577 2891 2923 3047 3083 3126 3130 3152 3156 3172 3383", "structure_Å": "Hf1 0.00 0.00 3.35; C2 1.47 2.10 2.51; H3 2.56 1.91 2.50; C4 0.86 1.96 3.88; H5 1.56 1.81 4.73; C6 -0.08 3.07 4.02; H7 -0.75 3.20 4.87; C8 -0.01 3.92 2.96; H9 -0.61 4.83 2.85; C10 1.04 3.49 2.01; H11 1.92 4.21 2.00; C12 -1.54 -1.36 4.81; H13 -2.33 -1.91 4.31; C14 -1.61 -0.02 5.29; H15 -2.48 0.63 5.24; C16 -0.35 0.32 5.84; H17 -0.09 1.27 6.29; C18 0.51 -0.80 5.69; H19 1.55 -0.85 5.98; C20 -0.23 -1.84 5.06; H21 0.15 -2.82 4.78; Cl22 -0.97 -3.33 2.37; Cl23 2.06 -1.40 2.62; N24 -1.64 0.50 2.29; H25 -2.56 0.49 2.74; Hf(s) -1.75 0.64 0.20; Hf(s) 1.34 1.58 0.20; Hf(s) 0.60 4.54 -0.02; Hf(s) -0.98 -2.50 0.00; Hf(s) 2.15 -1.64 -0.02"}}, "notes": ["Whatever has over nine atoms other than H is in a wider cell than the rest. Each energy is taken against its own cell's clean slab."], "doubts": ["Some of these results are doubtful; see the notes after them."], "notes_on_the_results": {"doubts": ["On a rigid slab the saddle has no imaginary mode, so its lowest one is left out of the rates."]}, "run_times": ["a search for a fragment's poses with the learned potential PET-MAD (145 atoms): 1,604 s on 16 vCPUs (Intel Xeon).", "a search for a step's saddles with the learned potential PET-MAD (145 atoms): 2,988 s on 16 vCPUs (AMD EPYC).", "rev-vdW-DF2 search for a saddle and its ends in our DFT code, with the learned potential PET-MAD choosing the steps, 2 runs (145 atoms): 629 to 11,467 s each on 16 vCPUs (AMD EPYC, Intel Xeon).", "rev-vdW-DF2 relaxation of a slab in our DFT code (120 atoms): 125 s on 16 vCPUs (AMD EPYC).", "a run of our DFT code that needed more memory, 2 runs (120 to 145 atoms): 211 to 345 s each on 16 vCPUs (AMD EPYC).", "rev-vdW-DF2 single point on a slab in our DFT code, with a search for lower electronic states, 2 runs (120 to 145 atoms): 586 to 1,102 s each on 32 vCPUs (AMD EPYC, Intel Xeon).", "r²SCAN+rVV10 single point on a slab in our DFT code, with a search for lower electronic states, 2 runs (120 to 145 atoms): 637 to 994 s each on 16 vCPUs (AMD EPYC, Intel Xeon).", "optB88-vdW single point on a slab in our DFT code, with a search for lower electronic states, 2 runs (120 to 145 atoms): 323 to 393 s each on 16 vCPUs (Intel Xeon).", "RPBE single point on a slab in our DFT code, with a search for lower electronic states, 2 runs (120 to 145 atoms): 226 to 255 s each on 16 vCPUs (AMD EPYC, Intel Xeon).", "rev-vdW-DF2 single point on a slab in our DFT code, with a search for lower electronic states (120 atoms): 122 s on 16 vCPUs (AMD EPYC).", "searches for saddles and their ends with a learned potential, and not DFT (145 atoms): 32 s on one shared H100.", "rev-vdW-DF2 force constants of an adsorbate by finite differences in our DFT code, 5 runs (145 atoms): 1,458 to 4,518 s each on 16 vCPUs (AMD EPYC, Intel Xeon)."]}